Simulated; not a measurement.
{"material": "Ir(111) on AlN(10−10) (wurtzite structure)", "family": "metal films on covalent crystals", "design": {"metal": "Ir(111)", "substrate": "AlN(10-10)"}, "interface": "Ir(111) on AlN(10−10) (wurtzite structure)", "metal_structure": "fcc", "model": "A clean film on a clean face, at 0 K. It is strained to a common cell with at least six of its atoms to a layer, and never to a smaller one or a multiple of that, even where the two lattices match, so it usually meets the face at many different sites. The work of adhesion is the work to part them, or twice the metal's surface energy if that is less. The contact angle follows from it by the Young–Dupré equation.", "method": "r²SCAN+rVV10 with PAW at 450 eV, in the DFT code. The learned potential PET-MAD searched for the face's reconstruction and the film's placing, and DFT relaxed the lowest that it found, with the ceramic's lower half held and the film's outer layers rigid. There is no dipole correction. Each material's crystal and surface energy, and an insulator's band edges, were calculated once beforehand, and aren't among this design's timed runs.", "check_against_measurements": {"summary": "This method failed its check. The work of adhesion was compared with published wetting, mostly read at second hand. Nearly all is of liquid drops, whose works were divided by 0.78, the median ratio of the liquids' measured tensions to the calculated surface energies. On 27 pairs, changes were 0.65 J/m² off, where 0.45 was allowed and predicting none gives 0.61, and the values were 0.7 J/m² too high on average, perhaps because the measured faces were oxidised. Changes of metal on one crystal were 0.44 off, against 0.70, and changes of crystal 0.92, against 0.36. The angle was not scored, and the height and the barrier are unchecked. Only six of the listed crystals were compared, and no film of Sb, Bi or a compound.", "properties": {}}, "work_of_adhesion_J_per_m2": 2.86, "work_to_part_J_per_m2": 2.86, "work_to_part_before_sides_relax_J_per_m2": 3.53, "work_to_part_by_PET_MAD_J_per_m2": 2.18, "given_back_as_sides_relax_J_per_m2": {"film": 0.18, "ceramic": 0.48}, "contact_angle_degrees": 91, "metal_surface_energy_J_per_m2": 2.91, "ceramic_surface_energy_mean_of_both_faces_J_per_m2": 2.61, "first_layer_above_highest_ceramic_atom_angstrom": 2.18, "first_layer_to_nearest_ceramic_atom": {"Ir–Al": {"least_angstrom": 2.46, "mean_angstrom": 2.76, "film_atoms": 12, "film_atoms_near_the_least": 6, "near_means_within_angstrom": 0.35}, "Ir–N": {"least_angstrom": 2.13, "mean_angstrom": 2.79, "film_atoms": 12, "film_atoms_near_the_least": 5, "near_means_within_angstrom": 0.35}}, "in_the_top_angstrom_of_a_cell_of_the_bare_face": "2 N and 2 Al", "area_angstrom2": 77.1, "film_principal_strains": [0.0589, -0.0463], "angle_as_laid_between_film_shortest_in_plane_bond_and_face_shortest_repeat_degrees": 0.0, "k_mesh": [5, 2, 1], "electron_barrier_with_HSE06_edges_eV": 3.47, "ceramic_HSE06_gap_on_its_mesh_eV": 5.63, "barrier_range_over_the_middle_atoms_eV": 0.46, "barrier_definition": "The bulk's HSE06 conduction edge, lined up on the electrostatic potential at the slab's middle atoms, less the slab's r²SCAN+rVV10 Fermi level. The range is the span of those atoms' line-ups. That span is between single sites of a thin, relaxed slab, and isn't the mean's error. In 173 test designs the innermost atoms alone moved the mean by at most about 0.25 eV.", "bulk_HSE06_and_r2SCAN_edges_seconds_on_16_CPUs": 20, "structure_relaxed_by_PET_MAD": {"cell_angstrom": [[0.0, 4.973, 0.0], [-15.515, 0.0, 0.0], [0.0, 0.0, 28.736]], "elements": ["Al", "Al", "Al", "Al", "Al", "N", "N", "N", "N", "N", "Al", "Al", "Al", "Al", "Al", "N", "N", "N", "N", "N", "Al", "Al", "Al", "Al", "Al", "N", "N", "N", "N", "N", "Al", "Al", "Al", "Al", "Al", "N", "N", "N", "N", "N", "Al", "Al", "Al", "Al", "Al", "N", "N", "N", "N", "N", "Al", "Al", "Al", "Al", "Al", "N", "N", "N", "N", "N", "Al", "Al", "Al", "Al", "Al", "N", "N", "N", "N", "N", "Al", "Al", "Al", "Al", "Al", "N", "N", "N", "N", "N", "Ir", "Ir", "Ir", "Ir", "Ir", "Ir", "Ir", "Ir", "Ir", "Ir", "Ir", "Ir", "Ir", "Ir", "Ir", "Ir", "Ir", "Ir", "Ir", "Ir", "Ir", "Ir", "Ir", "Ir", "Ir", "Ir", "Ir", "Ir", "Ir", "Ir", "Ir", "Ir", "Ir", "Ir", "Ir", "Ir", "Ir", "Ir", "Ir", "Ir", "Ir", "Ir", "Ir", "Ir", "Ir", "Ir", "Ir", "Ir"], "positions_angstrom": [[-12.412, 0.126, 5.695], [-9.308, 0.126, 5.695], [-6.206, 0.126, 5.695], [-3.103, 0.126, 5.695], [-15.514, 0.126, 5.695], [-12.412, 1.876, 5.5], [-9.309, 1.876, 5.5], [-6.206, 1.876, 5.5], [-3.103, 1.876, 5.5], [0.0, 1.876, 5.5], [-10.86, 2.459, 6.265], [-7.757, 2.459, 6.265], [-4.654, 2.459, 6.265], [-1.551, 2.459, 6.265], [-13.963, 2.459, 6.265], [-10.86, 4.358, 6.333], [-7.757, 4.358, 6.333], [-4.654, 4.358, 6.333], [-1.551, 4.358, 6.333], [-13.963, 4.358, 6.333], [-10.86, 0.015, 8.169], [-7.757, 0.015, 8.169], [-4.654, 0.015, 8.169], [-1.551, 0.015, 8.169], [-13.963, 0.015, 8.169], [-10.86, 1.901, 8.143], [-7.757, 1.901, 8.143], [-4.654, 1.901, 8.143], [-1.552, 1.901, 8.143], [-13.963, 1.901, 8.143], [-12.412, 2.483, 9.022], [-9.309, 2.483, 9.022], [-6.206, 2.483, 9.022], [-3.103, 2.483, 9.022], [0.0, 2.483, 9.022], [-12.412, 4.38, 9.022], [-9.309, 4.38, 9.022], [-6.206, 4.38, 9.022], [-3.103, 4.38, 9.022], [0.0, 4.38, 9.022], [-12.412, 4.978, 10.817], [-9.315, 4.976, 10.824], [-6.206, 4.972, 10.851], [-3.103, 4.972, 10.851], [0.007, 4.977, 10.824], [-12.411, 1.897, 10.812], [-9.316, 1.898, 10.815], [-6.205, 1.9, 10.828], [-3.102, 1.9, 10.829], [0.009, 1.898, 10.815], [-10.866, 2.493, 11.688], [-7.768, 2.49, 11.695], [-4.653, 2.485, 11.72], [-1.538, 2.49, 11.695], [-13.956, 2.493, 11.688], [-10.868, 4.384, 11.715], [-7.775, 4.384, 11.731], [-4.654, 4.386, 11.786], [-1.534, 4.384, 11.731], [-13.955, 4.384, 11.714], [-10.892, 4.972, 13.516], [-7.822, 4.973, 13.545], [-4.654, 4.972, 13.629], [-1.487, 4.974, 13.544], [-13.932, 4.973, 13.515], [-10.882, 1.873, 13.476], [-7.799, 1.878, 13.482], [-4.652, 1.886, 13.524], [-1.505, 1.879, 13.483], [-13.937, 1.873, 13.477], [-12.41, 2.478, 14.382], [-9.357, 2.481, 14.371], [-6.249, 2.474, 14.363], [-3.056, 2.475, 14.362], [-15.463, 2.482, 14.371], [-12.413, 4.344, 14.372], [-9.389, 4.35, 14.389], [-6.288, 4.353, 14.406], [-3.021, 4.353, 14.402], [0.078, 4.352, 14.388], [-11.109, 6.835, 16.625], [-9.75, 4.403, 16.531], [-13.725, 6.833, 16.625], [-12.415, 4.402, 16.497], [-16.329, 6.856, 16.685], [-15.081, 4.401, 16.529], [-18.893, 6.836, 16.759], [-17.7, 4.338, 16.445], [-21.453, 6.84, 16.762], [-20.173, 4.424, 16.833], [-24.018, 6.858, 16.688], [-22.647, 4.338, 16.452], [-11.119, 3.497, 18.778], [-9.819, 5.957, 18.838], [-13.714, 3.497, 18.777], [-12.416, 5.964, 18.821], [-16.303, 3.519, 18.805], [-15.013, 5.955, 18.837], [-18.872, 3.464, 18.895], [-17.59, 5.916, 18.883], [-21.476, 3.465, 18.896], [-20.175, 5.987, 18.942], [-24.045, 3.521, 18.806], [-22.758, 5.919, 18.884], [-11.123, 5.092, 21.022], [-9.83, 2.606, 21.022], [-13.709, 5.092, 21.022], [-12.416, 2.606, 21.022], [-16.295, 5.092, 21.022], [-15.002, 2.606, 21.022], [-18.88, 5.092, 21.022], [-17.588, 2.606, 21.022], [-21.466, 5.092, 21.022], [-20.173, 2.606, 21.022], [-24.052, 5.092, 21.022], [-22.759, 2.606, 21.022], [-11.123, 6.75, 23.236], [-9.83, 4.263, 23.236], [-13.709, 6.75, 23.236], [-12.416, 4.263, 23.236], [-16.295, 6.75, 23.236], [-15.002, 4.263, 23.236], [-18.88, 6.75, 23.236], [-17.588, 4.263, 23.236], [-21.466, 6.75, 23.236], [-20.173, 4.263, 23.236], [-24.052, 6.75, 23.236], [-22.759, 4.263, 23.236]]}, "structure_relaxed_by_DFT": {"cell_angstrom": [[0.0, 4.973, 0.0], [-15.515, 0.0, 0.0], [0.0, 0.0, 28.736]], "elements": ["Al", "Al", "Al", "Al", "Al", "N", "N", "N", "N", "N", "Al", "Al", "Al", "Al", "Al", "N", "N", "N", "N", "N", "Al", "Al", "Al", "Al", "Al", "N", "N", "N", "N", "N", "Al", "Al", "Al", "Al", "Al", "N", "N", "N", "N", "N", "Al", "Al", "Al", "Al", "Al", "N", "N", "N", "N", "N", "Al", "Al", "Al", "Al", "Al", "N", "N", "N", "N", "N", "Al", "Al", "Al", "Al", "Al", "N", "N", "N", "N", "N", "Al", "Al", "Al", "Al", "Al", "N", "N", "N", "N", "N", "Ir", "Ir", "Ir", "Ir", "Ir", "Ir", "Ir", "Ir", "Ir", "Ir", "Ir", "Ir", "Ir", "Ir", "Ir", "Ir", "Ir", "Ir", "Ir", "Ir", "Ir", "Ir", "Ir", "Ir", "Ir", "Ir", "Ir", "Ir", "Ir", "Ir", "Ir", "Ir", "Ir", "Ir", "Ir", "Ir", "Ir", "Ir", "Ir", "Ir", "Ir", "Ir", "Ir", "Ir", "Ir", "Ir", "Ir", "Ir"], "positions_angstrom": [[-12.412, 0.126, 5.695], [-9.308, 0.126, 5.695], [-6.206, 0.126, 5.695], [-3.103, 0.126, 5.695], [-15.514, 0.126, 5.695], [-12.412, 1.876, 5.5], [-9.309, 1.876, 5.5], [-6.206, 1.876, 5.5], [-3.103, 1.876, 5.5], [0.0, 1.876, 5.5], [-10.86, 2.459, 6.265], [-7.757, 2.459, 6.265], [-4.654, 2.459, 6.265], [-1.551, 2.459, 6.265], [-13.963, 2.459, 6.265], [-10.86, 4.358, 6.333], [-7.757, 4.358, 6.333], [-4.654, 4.358, 6.333], [-1.551, 4.358, 6.333], [-13.963, 4.358, 6.333], [-10.86, 0.015, 8.169], [-7.757, 0.015, 8.169], [-4.654, 0.015, 8.169], [-1.551, 0.015, 8.169], [-13.963, 0.015, 8.169], [-10.86, 1.901, 8.143], [-7.757, 1.901, 8.143], [-4.654, 1.901, 8.143], [-1.552, 1.901, 8.143], [-13.963, 1.901, 8.143], [-12.412, 2.483, 9.022], [-9.309, 2.483, 9.022], [-6.206, 2.483, 9.022], [-3.103, 2.483, 9.022], [0.0, 2.483, 9.022], [-12.412, 4.38, 9.022], [-9.309, 4.38, 9.022], [-6.206, 4.38, 9.022], [-3.103, 4.38, 9.022], [0.0, 4.38, 9.022], [-12.412, 4.979, 10.816], [-9.312, 4.977, 10.824], [-6.205, 4.971, 10.848], [-3.104, 4.971, 10.848], [0.003, 4.977, 10.824], [-12.412, 1.898, 10.814], [-9.314, 1.898, 10.816], [-6.206, 1.898, 10.824], [-3.103, 1.898, 10.824], [0.005, 1.898, 10.816], [-10.866, 2.494, 11.69], [-7.765, 2.487, 11.696], [-4.655, 2.481, 11.713], [-1.544, 2.487, 11.695], [-13.959, 2.494, 11.69], [-10.867, 4.385, 11.71], [-7.77, 4.383, 11.732], [-4.655, 4.382, 11.78], [-1.539, 4.382, 11.732], [-13.957, 4.385, 11.71], [-10.889, 4.976, 13.514], [-7.811, 4.974, 13.547], [-4.654, 4.968, 13.621], [-1.499, 4.974, 13.546], [-13.936, 4.976, 13.514], [-10.877, 1.877, 13.471], [-7.785, 1.877, 13.472], [-4.655, 1.878, 13.495], [-1.525, 1.876, 13.472], [-13.948, 1.877, 13.471], [-12.413, 2.479, 14.377], [-9.34, 2.479, 14.365], [-6.236, 2.46, 14.361], [-3.074, 2.46, 14.361], [-15.485, 2.479, 14.365], [-12.413, 4.342, 14.356], [-9.382, 4.347, 14.37], [-6.282, 4.336, 14.421], [-3.027, 4.336, 14.42], [0.072, 4.346, 14.369], [-11.116, 6.803, 16.613], [-9.753, 4.414, 16.501], [-13.715, 6.803, 16.613], [-12.415, 4.408, 16.481], [-16.311, 6.867, 16.666], [-15.078, 4.413, 16.5], [-18.89, 6.84, 16.728], [-17.681, 4.321, 16.494], [-21.457, 6.841, 16.729], [-20.174, 4.42, 16.742], [-24.036, 6.868, 16.667], [-22.666, 4.319, 16.494], [-11.12, 3.495, 18.731], [-9.825, 5.942, 18.801], [-13.712, 3.495, 18.731], [-12.416, 5.95, 18.782], [-16.299, 3.515, 18.762], [-15.007, 5.943, 18.8], [-18.878, 3.479, 18.837], [-17.584, 5.902, 18.836], [-21.469, 3.479, 18.838], [-20.173, 5.924, 18.885], [-24.047, 3.516, 18.763], [-22.762, 5.902, 18.836], [-11.123, 5.065, 20.977], [-9.83, 2.579, 20.977], [-13.709, 5.065, 20.977], [-12.416, 2.579, 20.977], [-16.295, 5.065, 20.977], [-15.002, 2.579, 20.977], [-18.881, 5.065, 20.977], [-17.588, 2.579, 20.977], [-21.466, 5.065, 20.977], [-20.174, 2.579, 20.977], [-24.052, 5.065, 20.977], [-22.759, 2.579, 20.977], [-11.123, 6.723, 23.191], [-9.83, 4.236, 23.191], [-13.709, 6.723, 23.191], [-12.416, 4.236, 23.191], [-16.295, 6.723, 23.191], [-15.002, 4.236, 23.191], [-18.881, 6.723, 23.191], [-17.588, 4.236, 23.191], [-21.466, 6.723, 23.191], [-20.173, 4.236, 23.191], [-24.052, 6.723, 23.191], [-22.759, 4.236, 23.191]]}, "run_times": ["search of a film's placings with PET-MAD (128 atoms): 81 s on 16 vCPUs (Intel Xeon).", "r²SCAN+rVV10 relaxation of a slab, 5 runs (48 to 128 atoms): 40 to 314 s each on 16 vCPUs (AMD EPYC, Intel Xeon).", "r²SCAN+rVV10 levels of a slab (128 atoms): 90 s on 16 vCPUs (Intel Xeon)."]}